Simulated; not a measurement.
{"formula": "Rb2CrBrCl3", "space_group": "Aea2", "property": "Bader charges", "method": {"name": "r²SCAN+U+rVV10 (U = 1 eV on Cr), with Bader's analysis of the density", "program": "our DFT code", "known_error": "In our tests on over 100 crystals, our DFT code's and VASP's mean charges of an element differed by 0.01 e in the median, and by about 0.3 e at most, in perchlorates, where our DFT code's match a calculation with all the electrons."}, "notes": ["A Bader charge is not an oxidation state: in a salt it's usually smaller, and in an alloy it also counts how the atoms share the space.", "Our own script averages the atoms' charges, and gives any maximum of the density on a bond between two like atoms of a non-metal or metalloid to those atoms.", "The remaining notes are on the crystal's structure and ground state.", "In our tests on five chlorides and bromides, the gap in r²SCAN with a U was up to 1.5 eV too narrow.", "r²SCAN+U+rVV10 can choose the wrong magnetic order, or give one to a crystal that really has none."], "caution": "The crystal's structure or ground state is in some doubt; see the notes after the results.", "structure": {"cell": {"a": 7.157, "b": 7.157, "c": 16.132}, "sites": [["Rb", "4a", 0, 0, 0], ["Rb", "4a", 0, 0, 0.2749], ["Cr", "4a", 0, 0, 0.6317], ["Br", "4a", 0, 0, 0.7937], ["Cl", "4a", 0, 0, 0.4808], ["Cl", "8b", 0.2358, 0.2358, 0.6339]], "relaxed_in": "r²SCAN+U+rVV10 (U = 1 eV on Cr)", "starting_structure": "a calculated one from the Materials Project"}, "values": {"mean_charges_e": {"Rb": 0.87, "Cr": 1.36, "Br": -0.76, "Cl": -0.78}, "mean_basin_volumes_Å3": {"Rb": 28.1, "Cr": 11.4, "Br": 42.3, "Cl": 30.6}}, "ground_state": {"method": "r²SCAN+U+rVV10", "program": "our DFT code", "energy_above_hull_meV_per_atom": 2, "magnetic_order": "ferromagnetic", "kind_of_order_is_decided_in_this_method": false}, "notes_on_the_results": {"notes": ["The basins leave out 2% of the cell, where the density is under 0.001 electrons per bohr³.", "The remaining notes are on the crystal's structure and ground state.", "The magnetic order is undecided, since the lowest states are too close to rank with confidence.", "The gap depends on the order: in r²SCAN+U+rVV10 and on the same k-points, another state, with opposed spins and no net moment, has a gap that is 0.05 eV wider."]}, "run_times": {"this_property": ["Our DFT code, r²SCAN+U+rVV10 single point with Bader charges (14 atoms, 120 k-points, spin-polarised): 50 s on 16 vCPUs (Intel Xeon)."]}}